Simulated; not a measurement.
{"property": "segregation of a dopant, solute or vacancy to a planar fault", "host": "Ru", "host_structure": "fcc", "fault": "coherent twin boundary on (1 1 1)", "guest": "Al on a site of Ru", "series": ["Guests on sites of Ru at the coherent twin boundary on (1 1 1) in fcc Ru"], "definition": "A segregation energy is that of the cell with the guest at a site, less that with it at the reference, 8.7 Å from the fault's middle. A negative one means that the fault binds the guest.", "method": "r²SCAN, with plane waves and PAW, in a fixed periodic cell of 192 sites, in which the faults lie 17 Å apart and the guest 9.3 Å from its images. The learned potential PET-MAD, which knows no charge, relaxed 15 starts, with the guest or its neighbours pushed off each site. r²SCAN relaxed every atom, from each ideal site, keeping each start's symmetry. The plane waves faded out smoothly about a cutoff of 450 eV, with Gaussian smearing of 0.2 eV, and energies are taken to zero width. It was relaxed on 4×4×1 k-points, and its energy is on 7×7×2. The DFT code's search for lower electronic states ran on each final structure, on the coarser mesh, and included magnetic ones. PBEsol and RPBE repeated the main sites as single points on r²SCAN's structures, at 360 and 360 eV. The structures were scaled by 0.996 for PBEsol and 1.012 for RPBE, which brings the pure host to that functional's own volume. There is no spin–orbit coupling, and no vibration or temperature. Neighbours are listed out to 3.27 Å, or to 1.22 times the nearest one's distance if that is more.", "known_errors": "No segregation energy has been checked directly. The changes that they imply in an intrinsic fault's energy missed their check against four measured alloys of Cu and Ag, with 5 to 10% of solute: all fell, as measured, but the median error was 75% (8 mJ/m²), and the three of Cu fell too far. Wider or longer cells, or denser k-meshes, moved the energies of ten substitutional solutes in nonmagnetic elemental metals by 0.005 eV (5%) on average, and at most by 0.02. Larger cells weren't tried in compounds. A search with three times the starts and no symmetry changed one of 13 cases drawn at random, none of them an interstitial, by over 0.01 eV. That was Ni in TiN, by 0.06, which can leave its site in several directions. A metal's expansion is an estimate, corrected by the finer mesh's stress and a guessed stiffness, and can differ by 0.05 Å from its relaxed structure's.", "doubts": ["Some of these results are doubtful; see the notes after them."], "segregation_energy_on_the_site_nearest_the_fault's_middle_eV": {"r2SCAN": 0.074, "PBEsol": 0.079, "RPBE": 0.082}, "agreement": "The methods agree on the sign. They span 0.008, or 10% of their mean size.", "lowest_site_near_the_fault": {"height_ang": -4.36, "segregation_energy_eV": {"r2SCAN": -0.07, "PBEsol": -0.072, "RPBE": -0.063}}, "sites": [{"height_ang": 0.0, "segregation_energy_eV": {"r2SCAN": 0.074, "PBEsol": 0.079, "RPBE": 0.082}, "r2SCAN": {"without_the_guest": {"stacking": "hexagonal", "neighbours_ang": "6 Ru at 2.638, 6 Ru at 2.677", "bader_charge_e": 0.01}, "neighbours_ang": "6 Ru at 2.678, 6 Ru at 2.707", "move_off_the_site_ang": 0.0, "bader_charge_e": 2.03, "segregation_on_the_coarser_mesh_eV": 0.119}}, {"height_ang": -2.14, "segregation_energy_eV": {"r2SCAN": 0.146, "PBEsol": 0.142, "RPBE": 0.139}, "r2SCAN": {"without_the_guest": {"stacking": "cubic", "neighbours_ang": "3 Ru at 2.638, 6 Ru at 2.677, 3 Ru at 2.709", "bader_charge_e": 0.0}, "neighbours_ang": "3 Ru at 2.691, 3 Ru at 2.700, 6 Ru at 2.719", "move_off_the_site_ang": 0.07, "bader_charge_e": 1.99, "segregation_on_the_coarser_mesh_eV": 0.177}}, {"height_ang": -4.36, "segregation_energy_eV": {"r2SCAN": -0.07, "PBEsol": -0.072, "RPBE": -0.063}, "r2SCAN": {"without_the_guest": {"stacking": "cubic", "neighbours_ang": "3 Ru at 2.661, 6 Ru at 2.677, 3 Ru at 2.709", "bader_charge_e": -0.01}, "neighbours_ang": "6 Ru at 2.714, 3 Ru at 2.719, 3 Ru at 2.739", "move_off_the_site_ang": 0.02, "bader_charge_e": 1.93, "segregation_on_the_coarser_mesh_eV": -0.054}}, {"height_ang": -6.53, "segregation_energy_eV": {"r2SCAN": 0.088}, "r2SCAN": {"without_the_guest": {"stacking": "cubic", "neighbours_ang": "3 Ru at 2.661, 6 Ru at 2.677, 3 Ru at 2.682", "bader_charge_e": 0.01}, "neighbours_ang": "9 Ru at 2.713, 3 Ru at 2.717", "move_off_the_site_ang": 0.01, "bader_charge_e": 1.96, "segregation_on_the_coarser_mesh_eV": 0.085}}, {"height_ang": -8.72, "role": "the reference", "stands_at_eV": 0.0, "r2SCAN": {"without_the_guest": {"stacking": "cubic", "neighbours_ang": "6 Ru at 2.677, 6 Ru at 2.682", "bader_charge_e": 0.0}, "neighbours_ang": "6 Ru at 2.716, 6 Ru at 2.721", "move_off_the_site_ang": 0.0, "bader_charge_e": 1.94}}], "change_in_the_fault's_energy_for_each_percent_of_those_sites_mJ_per_m2": {"about": "It's an estimate for dilute guests spread at random, with no segregation. One part sums the energies on the 5 atomic planes of Ru nearest the fault, and is uncertain by about 11.4, from the reference alone. The other is from the fault's own stress, as each per cent changes the lattice by +0.028%, taken as alike along all axes.", "r2SCAN": 4.7, "its_parts": {"from_the_sites": 5.8, "from_the_lattice": -1.1}}, "relaxation_volume_at_the_reference_from_the_cell's_pressure_r2SCAN_ang3": 1.1, "clean_fault_r2SCAN": {"energy_mJ_per_m2": -252, "expansion_along_the_normal_ang": -0.04, "volume_for_each_site_ang3": 13.53}, "perfect_crystal_r2SCAN": {"space_group": "Fm-3m (225)", "unstrained_cell_to_which_the_indices_refer": {"a_ang": 3.786, "b_ang": 3.786, "c_ang": 3.786, "alpha": 90.0, "beta": 90.0, "gamma": 90.0}, "bulk_modulus_at_fixed_shape_and_sites_GPa": 332}, "structures_r2SCAN": {"about": "The atoms are those nearest the guest, in Å from it, with z along the fault's normal.", "cell_ang": [[8.031, -4.636, 0.0], [0.0, 9.273, 0.0], [0.0, 0.0, 34.883]], "at_a_height_of_0.0_ang": ["Al 0.000 0.000 0.000", "Ru 1.330 2.324 0.000", "Ru 2.678 -0.010 0.000", "Ru -1.348 -2.314 0.000", "Ru 1.348 -2.314 0.000", "Ru -2.678 -0.010 0.000", "Ru -1.330 2.324 0.000", "Ru -1.371 0.792 -2.196", "Ru -1.371 0.792 2.196", "Ru 0.000 -1.583 -2.196", "Ru 0.000 -1.583 2.196", "Ru 1.371 0.792 -2.196", "Ru 1.371 0.792 2.196", "Ru -2.672 -1.542 -2.134", "Ru -2.672 -1.542 2.134", "Ru 2.672 -1.542 -2.134", "Ru 2.672 -1.542 2.134", "Ru 0.000 3.085 -2.134", "Ru 0.000 3.085 2.134", "Ru 4.009 0.778 -2.135", "Ru 4.009 0.778 2.135", "Ru -2.678 3.082 -2.135", "Ru -2.678 3.082 2.135", "Ru -1.330 -3.861 -2.135", "Ru -1.330 -3.861 2.135", "Ru 1.330 -3.861 -2.135", "Ru 1.330 -3.861 2.135", "Ru 2.678 3.082 -2.135", "Ru 2.678 3.082 2.135", "Ru -4.009 0.778 -2.135"], "at_the_reference": ["Al 0.000 0.000 0.000", "Ru 1.358 2.352 0.000", "Ru 2.716 0.000 0.000", "Ru -1.358 -2.352 0.000", "Ru 1.358 -2.352 0.000", "Ru -2.716 0.000 0.000", "Ru -1.358 2.352 0.000", "Ru 1.360 0.785 -2.223", "Ru -1.360 -0.785 2.223", "Ru 1.360 -0.785 2.223", "Ru 0.000 -1.570 -2.223", "Ru 0.000 1.570 2.223", "Ru -1.360 0.785 -2.223", "Ru 2.664 1.538 2.181", "Ru -2.664 -1.538 -2.181", "Ru 0.000 -3.076 2.181", "Ru 2.664 -1.538 -2.181", "Ru -2.664 1.538 2.181", "Ru 0.000 3.076 -2.181", "Ru 1.332 0.769 4.361", "Ru -1.332 -0.769 -4.361", "Ru 0.000 -1.538 4.361", "Ru 1.332 -0.769 -4.361", "Ru -1.332 0.769 4.361", "Ru 0.000 1.538 -4.361", "Ru -4.008 -0.776 2.195", "Ru 2.676 3.082 -2.195", "Ru -2.676 -3.082 2.195", "Ru 4.008 0.776 -2.195", "Ru -1.331 -3.859 -2.195"]}, "notes_on_the_results": {"doubts": ["The two farthest sites differ by 0.088 eV, or 60% of the largest energy near the fault, so the reference is that uncertain."]}, "run_times": ["r²SCAN relaxation of the perfect crystal, in the DFT code (1 atoms): 14 s on 8 vCPUs (AMD EPYC).", "r²SCAN relaxation of a fault, with single points of it and of the perfect crystal, in the DFT code (16 atoms): 452 s on 16 vCPUs (AMD EPYC).", "a search of a guest's sites and forms on the learned potential PET-MAD (192 atoms): 79 s on 16 vCPUs (AMD EPYC).", "r²SCAN runs of the wide cell without a guest, in the DFT code, 2 runs (192 atoms): 99 to 582 s each on 16 vCPUs (AMD EPYC).", "r²SCAN relaxation and single point of a guest at one site, in the DFT code, 5 runs (192 atoms): 1,161 to 2,965 s each on 32 vCPUs (AMD EPYC, Intel Xeon).", "PBEsol search for the perfect crystal's volume, in the DFT code (1 atoms): 8 s on 8 vCPUs (AMD EPYC).", "PBEsol single points on r²SCAN's structures, in the DFT code, 4 runs (192 atoms): 880 to 2,422 s each on 16 vCPUs (AMD EPYC, Intel Xeon, Intel Xeon 6975P-C).", "RPBE search for the perfect crystal's volume, in the DFT code (1 atoms): 7 s on 8 vCPUs (AMD EPYC).", "RPBE single points on r²SCAN's structures, in the DFT code, 4 runs (192 atoms): 592 to 3,005 s each on 16 vCPUs (AMD EPYC, Intel Xeon, Intel Xeon 6975P-C)."]}